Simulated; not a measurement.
{"formula": "Y5Bi4Sb", "space_group": "I4/m", "property": "relaxed structure and formation energy", "method": {"name": "r²SCAN+rVV10", "program": "our DFT code"}, "notes": ["A learned potential took the relaxation's first steps, and DFT finished it. No distortion of lower symmetry was looked for, except any that an order of spins or orbitals brings, so the crystal may be unstable against one.", "The values with spin–orbit coupling rest on a further run, with no atom moved. All the others leave it out. In our tests on six compounds, our DFT code and VASP differed by 0.01 eV per atom on average in the coupling's effect on the formation energy.", "The hull is built from a list of measured and predicted phases of these elements, in the same method. Most of those were relaxed by a learned potential and then loosely by DFT, which in a few left the potential's cell as it was.", "In our tests the cohesive energies of 22 transition metals missed by 0.4 eV per atom on average, and a compound carries its elements' errors in proportion.", "Without spin–orbit coupling, which lowers free atoms of Tl, Pb, Bi and Po, the cohesive energy is too high.", "The states at the Fermi level are averaged over about 0.1 eV.", "A label such as Y1 counts that element's sites, in the structure's order.", "The formation energy is relative to hcp Y (ferromagnetic in r²SCAN+rVV10, unlike the real metal; the moments lower that metal by about 40 meV per Y atom), rhombohedral Bi and rhombohedral Sb."], "values": {"formation_energy_eV_per_atom": -1.192, "energy_above_hull_meV_per_atom": 2, "cohesive_energy_eV_per_atom": 4.66, "band_gap_eV": 0.0, "states_at_fermi_level_per_eV_per_atom": 0.12, "unenhanced_sommerfeld_coefficient_mJ_per_K2_per_mol_of_atoms": 0.28, "density_g_per_cm3": 7.55, "volume_Å3_per_atom": 30.83, "magnetic_order": "none", "formation_energy_with_spin_orbit_eV_per_atom": -1.179, "band_gap_with_spin_orbit_eV": 0.0, "states_at_fermi_level_with_spin_orbit_per_eV_per_atom": 0.15, "dimensions_of_bonding": 3, "is_polar": false, "nearest_neighbours_Å": {"Y–Sb": 3.1, "Y–Bi": 3.13}, "neighbours": {"Y1": "4 Bi at 3.13 Å and 2 Sb at 3.14 Å", "Y2": "1 Sb at 3.10 Å and 5 Bi (4 at 3.14 and 1 at 3.16 Å)", "Bi": "6 Y (1 at 3.13, 4 at 3.14 and 1 at 3.16 Å) [octahedron]", "Sb": "6 Y (4 at 3.10 and 2 at 3.14 Å) [octahedron]"}, "lowest_mixture_of_other_formulas": [{"formula": "YBi", "space_group": "Fm-3m", "share_of_atoms": 0.75, "formation_energy_eV_per_atom": -1.141, "structure_is_from": "the Materials Project"}, {"formula": "Y5BiSb4", "space_group": "R-3m", "share_of_atoms": 0.25, "formation_energy_eV_per_atom": -1.352, "structure_is_by_analogy": true}], "energy_above_that_mixture_meV_per_atom": 2}, "structure": {"cell": {"a": 9.913, "c": 6.274}, "sites": [["Y", "2a", 0, 0, 0], ["Y", "8h", 0.2035, 0.4008, 0], ["Bi", "8h", 0.0988, 0.6996, 0], ["Sb", "2b", 0, 0, 0.5]], "relaxed_in": "r²SCAN+rVV10", "before_relaxation": {"source": "a calculated one from the Alexandria database", "space_group": "I4/m", "cell": {"a": 9.982, "c": 6.314}, "sites": [["Y", "2a", 0, 0, 0], ["Y", "8h", 0.2043, 0.4007, 0], ["Bi", "8h", 0.0985, 0.6993, 0], ["Sb", "2b", 0, 0, 0.5]]}}, "notes_on_the_results": {"notes": ["Another structure of this formula, one from Alexandria in space group Immm, lies 1 meV per atom below the crystal, which counts as a tie, and has nearly the same volume.", "No lower state came from starting with parallel spins.", "Its electrons could fill whole bands, but these overlap the next by at least 0.94 eV."], "on_the_method": {"known_error": "On compounds with a large volume per atom in our tests, it missed measured formation enthalpies by 0.06 eV per atom and volumes by 1.7% on average. Its competing phases and elements may have used any of our builds. Put on one zero, their energies agreed within 0.13 meV per atom in nine of ten, but about one magnetic run in fifty ended in another state."}}, "run_times": {"relaxation_and_ground_state": ["The learned potential PET-MAD, first guess at the structure, which DFT may not use (10 atoms): 20 s on 4 vCPUs (AMD EPYC).", "Our DFT code, r²SCAN+rVV10 single point, 2 runs (10 atoms): 8 s (108 k-points, light settings) and 11 s (32 k-points, spin-polarised) on 4 vCPUs (AMD EPYC).", "Our DFT code, r²SCAN+rVV10 single point, 3 runs (10 atoms): from 5 s (108 k-points, spin-polarised, light settings) to 9 s (320 k-points) on 16 vCPUs (AMD EPYC), summing to 21 s.", "Our DFT code, r²SCAN+rVV10 relaxation (10 atoms, 160 k-points, 4 steps): 9 s on 16 vCPUs (AMD EPYC).", "Our DFT code, r²SCAN+rVV10 single point with band energies (10 atoms, 160 k-points, bands at 112 k-points): 14 s on 16 vCPUs (AMD EPYC).", "Our DFT code, r²SCAN+rVV10 single point with density of states (10 atoms, 81 k-points, 648-point k-mesh for the density of states): 11 s on 16 vCPUs (AMD EPYC).", "Our DFT code, r²SCAN+rVV10+SOC single point with density of states (10 atoms, 81 k-points, 648-point k-mesh for the density of states): 31 s on 16 vCPUs (AMD EPYC).", "Together these used 26 vCPU-minutes."]}}